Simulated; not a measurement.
{"formula": "TaNbMo2B4", "space_group": "Amm2", "property": "Bader charges", "method": {"name": "r²SCAN, with Bader's analysis of the density", "program": "our DFT code", "known_error": "In our tests on over 100 crystals, our DFT code's and VASP's mean charges of an element differed by 0.01 e in the median, and by about 0.3 e at most, in perchlorates, where our DFT code's match a calculation with all the electrons."}, "notes": ["Sites are numbered by element in the order of the structure's list, and are given only where an element's atoms differ by 0.05 e or more.", "A Bader charge is not an oxidation state: in a salt it's usually smaller, and in an alloy it also counts how the atoms share the space.", "Our own script averages the atoms' charges, and gives any maximum of the density on a bond between two like atoms of a non-metal or metalloid to those atoms.", "Electrons between the atoms, as in an electride, count as an atom's unless the density has a maximum there.", "The values leave out spin–orbit coupling."], "structure": {"cell": {"a": 6.237, "b": 3.226, "c": 8.579}, "sites": [["Ta", "2a", 0, 0, 0], ["Nb", "2b", 0.5, 0, 0], ["Mo", "4c", 0.2497, 0, 0.2905], ["B", "2a", 0, 0, 0.7068], ["B", "2b", 0.5, 0, 0.7059], ["B", "4c", 0.2492, 0, 0.5883]], "relaxed_in": "r²SCAN", "starting_structure": "a calculated one, made by putting other elements into a structure from the Materials Project or the Crystallography Open Database and relaxing it with the learned potential PET-OMat"}, "values": {"mean_charges_e": {"Ta": 1.32, "Nb": 1.25, "Mo": 0.56, "B": -0.93}, "charges_of_unlike_sites_e": {"B1": -0.88, "B2": -0.85, "B3": -0.98}, "mean_basin_volumes_Å3": {"Ta": 12.2, "Nb": 11.9, "Mo": 13.4, "B": 8.8}}, "ground_state": {"method": "r²SCAN", "program": "our DFT code", "energy_above_hull_meV_per_atom": 0, "magnetic_order": "none"}, "run_times": {"this_property": ["Our DFT code, r²SCAN single point with Bader charges (8 atoms, 1,024 k-points): 30 s on 4 vCPUs (AMD EPYC)."]}}